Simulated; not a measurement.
{"formula": "V2WAl", "space_group": "P4/mmm", "property": "optical response and colour of a metal", "method": {"name": "r²SCAN", "program": "dft", "known_error": "In our tests on 21 metals, its reflectance near 633 nm missed the measured one by 4 percentage points in the median, but by 19 to 28 in copper, TiN and AuAl₂, and in an earlier test by 38 in VN."}, "notes": ["The spectrum is that of independent particles, without local fields or spin–orbit coupling. The free electrons' damping isn't calculated, but taken as 0.1 eV. The transitions between bands are smeared by 0.1 eV, and their lifetimes, which would smooth peaks and dips, are left out.", "A reflectance is a flat surface's at normal incidence, and the colour is that of its mirror reflection in daylight. They and ε are means over polarisations. The film is free-standing and has that mean ε, and the sunlight is AM1.5G. The sphere is far smaller than the wavelength, and a value for a range is a mean over photon energy.", "These are the figures of the magnetic order that is given, and can change much with that order. The plasma energy and colour can be far off if the moments are false.", "The lowest plasmon is taken as the first energy at which ε₁ rises through zero with an ε₂ under 2, or under 5 if that zero is sharp. The strongest peak of energy loss can lie far higher. Over 8 eV ε₁ often grazes zero, so the plasmon can be many eV wide, and another zero could have counted. Its energy hasn't been tested against measurement.", "The remaining notes are on the crystal's structure and ground state.", "r²SCAN can give a metal moments that are too large, or that the real one lacks, and can choose the wrong order."], "values": {"unscreened_plasma_energy_of_free_electrons_eV": 2.71, "least_unscreened_plasma_energy_over_polarisations_eV": 1.59, "polarisation_of_plasmon_and_onset": "across c", "lowest_plasmon_eV": 20.96, "interband_onset_eV": null, "reflectance_percent": {"450 nm": 55, "550 nm": 59, "633 nm": 60, "650 nm": 60}, "permittivity_at_633_nm": {"ε1": 6.5, "ε2": 35}, "interband_ε2": {"0.5 eV": 10, "0.75 eV": 32, "1 eV": 45, "1.25 eV": 46, "1.5 eV": 36, "2 eV": 35, "3 eV": 18, "5 eV": 13}, "colour_CIELAB": {"L*": 82, "a*": -1, "b*": 5, "C*": 5}, "sunlight_absorbed_by_an_opaque_piece_percent": 41, "daylight_through_a_10_nm_film_percent": 14, "width_of_hyperbolic_range_eV": 0.01, "absorption_of_a_small_sphere_in_water_um2_per_um3": {"400 to 700 nm": 11, "700 to 1350 nm": 2.9}, "mean_interband_ε2_from_800_to_2500_nm": 37}, "structure": {"cell": {"a": 3.148, "c": 5.883}, "sites": [["V", "2g", 0, 0, 0.2432], ["W", "1c", 0.5, 0.5, 0], ["Al", "1d", 0.5, 0.5, 0.5]], "relaxed_in": "r²SCAN", "starting_structure": "a calculated one from the Alexandria database"}, "ground_state": {"method": "r²SCAN", "program": "dft", "energy_above_hull_meV_per_atom": 59, "magnetic_order": "antiferromagnetic"}, "notes_on_the_results": {"notes": ["The free electrons' plasma energy is 2.71 eV (3.1 across c and 1.6 along c). The plasmon is given for light polarised across c, where the crystal conducts best. That polarisation's ε₁ first rises through zero at 0.38 eV, but with an ε₂ of 23 that is too damped to count as a plasmon. The lowest zero that is sharp, or has little loss, is the plasmon at 20.96 eV.", "Up to 8 eV, the mean ε₂ of the transitions between bands has local peaks of 46 at 1.1 eV and 8.0 at 7.2 eV. For light polarised across c, the ε₂ of the transitions between bands is already over 1 at 0.3 eV, the lowest energy that is looked at, so no onset is given. A clear window, in which it stays under 1 just above the plasmon, is looked for only where the plasmon lies under 5 eV.", "The absorption of a small sphere of it in water has no strong, clear peak between 0.5 and 5 eV, but rises to 42 μm² per μm³ by 5 eV. The sphere's plasmon needs ε₁ near −3.5 and a small ε₂.", "From 2.11 eV to 3.05 eV, ε₁ is negative for one polarisation and positive for another, and that is the widest of several such stretches. But to count as hyperbolic it has to be larger in size than ε₂ in both, and no such range is 0.05 eV wide. Within that stretch it comes nearest at 2.88 eV, where ε is −2.2 + 18i across c and 3.0 + 21i along c."]}, "run_times": {"this_property": ["r²SCAN single point with independent-particle optics (4 atoms, 3,584 k-points, 1,792-point k-mesh for the optics, 56 bands, k·p interpolation between the k-points, spin-polarised): 2.2 min on 4 vCPUs (AMD EPYC)."]}}